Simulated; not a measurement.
{"formula": "MgCoSn2V3(PO4)6", "space_group": "P1", "property": "band gap", "method": {"name": "HSE06, without phonons or spin–orbit coupling, but for the values that name the coupling", "program": "dft", "known_error": "In our tests on 44 magnetic insulators of 3d metals, HSE06 missed the measured gap, mostly an edge of absorption, by 0.7 eV on average, and was usually too wide."}, "notes": ["HSE06 can hold up moments and open a false gap in a compound that is really a metal, as many with one d electron or a mixed valence are.", "That is with the moments along c, and is only an estimate, since a magnet's band edges may be other states in the two methods.", "Coordinates of k are in the reciprocal axes of the conventional cell.", "The remaining notes are on the crystal's structure and ground state.", "r²SCAN+U can choose the wrong magnetic order, or give one to a crystal that really has none."], "caution": "The crystal's structure or ground state is in some doubt; see the notes after the results.", "structure": {"cell": {"a": 8.307, "b": 8.321, "c": 9.072, "alpha": 63.18, "beta": 64.81, "gamma": 60.46}, "sites": [["Mg", "1a", 0.0073, 0.0119, -0.0039], ["Co", "1a", 0.7571, 0.097, 0.6848], ["Sn", "1a", 0.4598, 0.7652, 0.6461], ["Sn", "1a", 0.8967, 0.2412, 0.2878], ["V", "1a", 0.0771, 0.4126, 0.7454], ["V", "1a", 0.2807, 0.5939, 0.1485], ["V", "1a", 0.5779, 0.8954, 0.2462], ["P", "1a", 0.1819, 0.2082, 0.4639], ["P", "1a", 0.3805, 0.0019, 0.9481], ["P", "1a", 0.4531, 0.5075, 0.4597], ["P", "1a", 0.6631, 0.2954, 0.9513], ["P", "1a", 0.8958, 0.7995, 0.4317], ["P", "1a", 0.9578, 0.7102, 0.9634], ["O", "1a", 0.0219, 0.8003, 0.2474], ["O", "1a", 0.1506, 0.616, 0.0142], ["O", "1a", 0.1938, 0.2154, 0.6226], ["O", "1a", 0.2057, 0.1923, 0.9183], ["O", "1a", 0.2313, 0.3622, 0.3002], ["O", "1a", 0.295, 0.5039, 0.6214], ["O", "1a", 0.2958, 0.8509, 0.9845], ["O", "1a", 0.3278, 0.0072, 0.4391], ["O", "1a", 0.3847, 0.5804, 0.2986], ["O", "1a", 0.4127, 0.9713, 0.1144], ["O", "1a", 0.5205, 0.4712, 0.0157], ["O", "1a", 0.5333, 0.6541, 0.4344], ["O", "1a", 0.5566, 0.9811, 0.7988], ["O", "1a", 0.6086, 0.2991, 0.8104], ["O", "1a", 0.6204, 0.3082, 0.4665], ["O", "1a", 0.6876, 0.1032, 0.1026], ["O", "1a", 0.6867, 0.861, 0.4284], ["O", "1a", 0.7963, 0.7109, 0.1293], ["O", "1a", 0.8669, 0.2966, 0.8901], ["O", "1a", 0.9018, 0.9557, 0.4753], ["O", "1a", 0.9456, 0.603, 0.5641], ["O", "1a", 0.9481, 0.9184, 0.8499], ["O", "1a", 0.9594, 0.5948, 0.874], ["O", "1a", 0.9765, 0.2248, 0.4896]], "relaxed_in": "r²SCAN+U (U = 2.3 eV on Co and 1 eV on V)", "starting_structure": "a calculated one from the Materials Project"}, "values": {"band_gap_eV": 1.74, "gap_type": "direct", "valence_top_at": "zone-boundary point k = (0.5, 0, 0.5)", "conduction_bottom_at": "zone-boundary point k = (0.5, 0, 0.5)", "least_direct_gap_eV": 1.74, "band_gap_with_spin_orbit_eV": 1.74, "sizes_of_the_largest_moments_within_atomic_spheres_μB": {"Co": 2.62, "V": 1.53}}, "ground_state": {"method": "r²SCAN+U", "program": "dft", "energy_above_hull_meV_per_atom": 55, "band_gap_eV": 0.5, "band_gap_with_spin_orbit_eV": 0.5, "magnetic_order": "ferromagnetic", "kind_of_order_is_decided_in_this_method": false}, "notes_on_the_results": {"notes": ["Both edges belong to the majority spin.", "The valence bands are as high at the zone-boundary point k = (0.5, 0, 0), to within 0.01 eV.", "Spin–orbit coupling doesn't change the gap in r²SCAN+U on this structure, and so is taken not to change HSE06's.", "The remaining notes are on the crystal's structure and ground state.", "Started from a learned potential's guess instead, DFT relaxes the crystal into another form, with space group P1 and 12.85 Å³ per atom, which is 4 meV per atom lower.", "The magnetic order is undecided, since the lowest states are too close to rank with confidence."]}, "run_times": {"this_property": ["HSE06 single point with band energies (37 atoms, 3×3×3 k-mesh, bands at 9 k-points, spin-polarised): 4.5 min on 32 vCPUs (Intel Xeon)."]}}